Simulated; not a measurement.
{"series": "CH3C(CH2)NH2* → CH3C(CH)NH2* + H*, on the clean faces of conductors", "what_changes": "the face", "about": "These values are gathered from the members' own records, and the series may have further members that aren't given here. A pair of members is compared in the methods that have both. The methods disagree on it if two put it in opposite orders, each by more than any stated margin, and it's otherwise too close to tell if one is within that margin. Signs are counted likewise. A percentage is null where the mean size is within the margin. Agreement between methods doesn't show that they're right.", "quantities": [{"quantity": "the reaction's energy, in eV", "methods_and_checks": ["Plane-wave PAW DFT. rev-vdW-DF2 made the structures and vibrations, from starts that learned potentials proposed, and r²SCAN+rVV10, optB88-vdW and RPBE are single points on those structures. optB88-vdW is close kin to rev-vdW-DF2, so their agreement shows little, and RPBE has no dispersion, so it binds large fragments too weakly. A star marks what is adsorbed. Each fragment is alone in its cell on a clean face, where a film that grows is crowded and rough. Energies are electronic, with no zero-point energy unless they say so. Against 9 binding energies of H, O and small molecules on Ru, Rh and Ir, derived from measurements, the mean absolute error was 0.33 eV (29% of the mean size) in rev-vdW-DF2, 0.49 (43%) in r²SCAN+rVV10, 0.33 (29%) in optB88-vdW and 0.29 (25%) in RPBE. In rev-vdW-DF2, all of them were too strong. RPBE's error is mostly that of NH₃ and two alkanes, which it binds too weakly or not at all. In rev-vdW-DF2, 7 differences between them of over 0.2 eV (0.61 on average) were 25% off, and 100% had the right sign. So rev-vdW-DF2 missed our pass mark (0.2 eV and 25%, with differences under 50% off and 85% right in sign). Trends between faces are barely tested. No measured case had a halogen, a precursor or a large ligand, or was on Mo or a compound."], "members": [{"member": "Co(0001)", "rev-vdW-DF2": -0.18, "r²SCAN+rVV10": -0.17, "optB88-vdW": -0.14, "RPBE": -0.13}, {"member": "CoSi₂(110)", "rev-vdW-DF2": 0.14, "r²SCAN+rVV10": -0.08, "optB88-vdW": 0.29, "RPBE": 0.27}, {"member": "CoSi₂(111)", "rev-vdW-DF2": -0.09, "r²SCAN+rVV10": -0.23, "optB88-vdW": -0.02, "RPBE": 0.04}, {"member": "NiAl(110)", "rev-vdW-DF2": 0.05, "r²SCAN+rVV10": -0.2, "optB88-vdW": 0.18, "RPBE": 0.53}, {"member": "Pt(111)", "rev-vdW-DF2": 0.16, "r²SCAN+rVV10": 0.05, "optB88-vdW": 0.28, "RPBE": 0.28}, {"member": "Rh(111)", "rev-vdW-DF2": -0.24, "r²SCAN+rVV10": -0.32, "optB88-vdW": -0.11, "RPBE": -0.13}, {"member": "θ-CuAl₂(101)", "rev-vdW-DF2": -0.04, "r²SCAN+rVV10": -0.18, "optB88-vdW": -0.04, "RPBE": 0.14}], "agreement": {"margin": 0.05, "all methods but RPBE": {"on_each_member's_sign": {"agree": 2, "disagree": 2, "too_close_to_tell": 3}, "on_each_pair's_order": {"agree": 13, "disagree": 1, "too_close_to_tell": 7}}, "all methods": {"on_each_member's_sign": {"agree": 2, "disagree": 3, "too_close_to_tell": 2}, "on_each_pair's_order": {"agree": 11, "disagree": 3, "too_close_to_tell": 7}}, "r²SCAN+rVV10 against rev-vdW-DF2": {"on_each_member's_sign": {"agree": 3, "disagree": 1, "too_close_to_tell": 3}, "on_each_pair's_order": {"agree": 14, "disagree": 1, "too_close_to_tell": 6}, "mean_difference": -0.133, "mean_absolute_difference_as_percent_of_the_mean_size": 105.6, "mean_absolute_difference_in_changes_between_members_as_percent_of_their_mean_size": 55.1}, "optB88-vdW against rev-vdW-DF2": {"on_each_member's_sign": {"agree": 4, "disagree": 0, "too_close_to_tell": 3}, "on_each_pair's_order": {"agree": 18, "disagree": 0, "too_close_to_tell": 3}, "mean_difference": 0.0914, "mean_absolute_difference_as_percent_of_the_mean_size": 71.1, "mean_absolute_difference_in_changes_between_members_as_percent_of_their_mean_size": 34.8}, "RPBE against rev-vdW-DF2": {"on_each_member's_sign": {"agree": 4, "disagree": 0, "too_close_to_tell": 3}, "on_each_pair's_order": {"agree": 16, "disagree": 2, "too_close_to_tell": 3}, "mean_difference": 0.171, "mean_absolute_difference_as_percent_of_the_mean_size": 133.3, "mean_absolute_difference_in_changes_between_members_as_percent_of_their_mean_size": 72.7}}}, {"quantity": "the barrier, as the rise from the reactants to the highest of them, the top and the products, in eV", "methods_and_checks": ["Plane-wave PAW DFT. rev-vdW-DF2 made the structures and vibrations, from starts that learned potentials proposed, and r²SCAN+rVV10, optB88-vdW and RPBE are single points on those structures. optB88-vdW is close kin to rev-vdW-DF2, so their agreement shows little, and RPBE has no dispersion, so it binds large fragments too weakly. A star marks what is adsorbed. Each fragment is alone in its cell on a clean face, where a film that grows is crowded and rough. Energies are electronic, with no zero-point energy unless they say so. Against 15 barriers of small molecules on Ru, Rh, Ir and NiAl, derived from measurements (three are those of functionals that match molecular beams, one of them RPBE), the mean absolute error was 0.41 eV (46% of the mean size) in rev-vdW-DF2, 0.50 (55%) in r²SCAN+rVV10, 0.35 (39%) in optB88-vdW and 0.16 (18%) in RPBE. On average rev-vdW-DF2 put the 7 from the gas 0.56 eV (77%) too low, the 5 splittings on the surface 0.29 eV (31%) too low and the 3 recombinations 0.28 eV (22%) too high. In rev-vdW-DF2, 29 differences between them of over 0.2 eV (0.87 on average) were 58% off, and 86% had the right sign. So rev-vdW-DF2 missed our pass mark (0.2 eV and 25%, with differences under 50% off and 85% right in sign). RPBE met it. Trends between faces are barely tested. No measured case had a halogen, a precursor or a large ligand, or was on Mo or a silicide."], "members": [{"member": "Co(0001)", "rev-vdW-DF2": 0.4, "r²SCAN+rVV10": 0.5, "optB88-vdW": 0.45, "RPBE": 0.49}, {"member": "CoSi₂(110)", "rev-vdW-DF2": 1.05, "r²SCAN+rVV10": 1.02, "optB88-vdW": 1.22, "RPBE": 1.32}, {"member": "CoSi₂(111)", "rev-vdW-DF2": 0.63, "r²SCAN+rVV10": 0.58, "optB88-vdW": 0.75, "RPBE": 0.69}, {"member": "NiAl(110)", "rev-vdW-DF2": 0.68, "r²SCAN+rVV10": 0.46, "optB88-vdW": 0.88, "RPBE": 1.16}, {"member": "Pt(111)", "rev-vdW-DF2": 0.9, "r²SCAN+rVV10": 0.84, "optB88-vdW": 1.01, "RPBE": 1.03}, {"member": "Rh(111)", "rev-vdW-DF2": 0.35, "r²SCAN+rVV10": 0.32, "optB88-vdW": 0.48, "RPBE": 0.46}, {"member": "θ-CuAl₂(101)", "rev-vdW-DF2": 1.15, "r²SCAN+rVV10": 1.07, "optB88-vdW": 1.23, "RPBE": 1.17}], "agreement": {"margin": 0.05, "all methods but RPBE": {"on_each_member's_sign": {"agree": 7, "disagree": 0}, "on_each_pair's_order": {"agree": 17, "disagree": 1, "too_close_to_tell": 3}}, "all methods": {"on_each_member's_sign": {"agree": 7, "disagree": 0}, "on_each_pair's_order": {"agree": 15, "disagree": 3, "too_close_to_tell": 3}}, "r²SCAN+rVV10 against rev-vdW-DF2": {"on_each_member's_sign": {"agree": 7, "disagree": 0}, "on_each_pair's_order": {"agree": 17, "disagree": 0, "too_close_to_tell": 4}, "mean_difference": -0.0529, "mean_absolute_difference_as_percent_of_the_mean_size": 11.0, "mean_absolute_difference_in_changes_between_members_as_percent_of_their_mean_size": 27.5}, "optB88-vdW against rev-vdW-DF2": {"on_each_member's_sign": {"agree": 7, "disagree": 0}, "on_each_pair's_order": {"agree": 18, "disagree": 0, "too_close_to_tell": 3}, "mean_difference": 0.123, "mean_absolute_difference_as_percent_of_the_mean_size": 16.7, "mean_absolute_difference_in_changes_between_members_as_percent_of_their_mean_size": 16.4}, "RPBE against rev-vdW-DF2": {"on_each_member's_sign": {"agree": 7, "disagree": 0}, "on_each_pair's_order": {"agree": 16, "disagree": 2, "too_close_to_tell": 3}, "mean_difference": 0.166, "mean_absolute_difference_as_percent_of_the_mean_size": 22.5, "mean_absolute_difference_in_changes_between_members_as_percent_of_their_mean_size": 46.3}}}]}